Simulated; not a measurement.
{"formula": "ZnMoF6", "space_group": "P-31c", "property": "band gap", "method": {"name": "HSE06, without phonons or spin–orbit coupling", "program": "dft", "known_error": "In our one test on a magnet of a 4d or 5d metal HSE06's gap was about 2 eV wider than the measured one, and in 44 magnetic insulators of 3d metals it missed by 0.7 eV on average."}, "notes": ["Whether the gap is direct is judged in the zone of the magnetic cell, which is twice as large as the crystal's primitive cell and folds its bands.", "An atomic sphere holds only a third to three quarters of a 4d or 5d ion's spin.", "The remaining notes are on the crystal's structure and ground state.", "The gap in r²SCAN+U may be too narrow, but a U on Mo or W can also open a gap in a crystal that is really a metal.", "r²SCAN+U can choose the wrong magnetic order, or give one to a crystal that really has none."], "caution": "The crystal's structure or ground state is in some doubt; see the notes after the results.", "structure": {"cell": {"a": 4.979, "c": 9.565}, "sites": [["Zn", "2c", "1/3", "2/3", 0.25], ["Mo", "2b", 0, 0, 0], ["F", "12i", 0.0235, 0.3269, 0.1237]], "relaxed_in": "r²SCAN+U (U = 2.7 eV on Mo)", "starting_structure": "a calculated one from the Alexandria database"}, "values": {"band_gap_eV": 2.21, "gap_type": "indirect", "least_direct_gap_eV": 2.26, "sizes_of_the_largest_moments_within_atomic_spheres_μB": {"Mo": 1.12}}, "ground_state": {"method": "r²SCAN+U", "program": "dft", "energy_above_hull_meV_per_atom": 6, "band_gap_eV": 1.85, "magnetic_order": "antiferromagnetic", "kind_of_order_is_decided_in_this_method": false}, "notes_on_the_results": {"notes": ["The remaining notes are on the crystal's structure and ground state.", "The crystal lies 6 meV per atom above another structure of this formula, one from the Materials Project in space group R-3.", "The magnetic order is undecided, since the lowest states are too close to rank with confidence.", "The gap depends on the order: in r²SCAN+U and on the same k-points, another state, with a net moment of 2.0 μB per formula unit, has a gap that is 0.06 eV narrower."]}, "run_times": {"this_property": ["HSE06 single point with band energies, 2 runs (32 atoms, 20 k-points, bands at 6 k-points, spin-polarised): 74 to 76 s each on 16 vCPUs (AMD EPYC).", "PBEsol+U single point, 2 runs (32 atoms, 12 k-points, spin-polarised): 11 to 17 s each on 4 vCPUs (AMD EPYC).", "PBEsol+U search for the lowest filling of the orbitals (32 atoms, 12 k-points, spin-polarised, light settings): 2.4 min on 4 vCPUs (AMD EPYC).", "Together these used 52 vCPU-minutes."]}}